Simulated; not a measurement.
{"formula": "Y2ZrCo2", "space_group": "P4/mbm", "property": "magnetocrystalline anisotropy and orbital moments", "method": {"name": "r²SCAN with spin–orbit coupling, in the projected form, by second variation, summed by tetrahedra, without the spins' canting", "program": "dft", "known_error": "On 20 ferromagnetic metals in our tests, given their measured structures and orders, it had the measured easy direction for 16 and the anisotropy constant within a factor of two for 10, but another order can reverse its sign. r²SCAN has no unique form for spins that can tilt. On 60 random magnets with small cells, in the DFT code but with smearing, older PAW data and coarser k-meshes, the spin–orbit part in its multicollinear form, which we trust less, differed from the projected form's by a median of 21%, and had the other sign for 6."}, "notes": ["The anisotropy is for 0 K, and includes the dipolar energy. We haven't tested the orbital moments against measurements.", "The remaining notes are on the crystal's structure and ground state.", "r²SCAN puts the magnetic metals Cr, Fe and Co too low in energy beside many of their compounds, so one that has been made can seem unstable, most of all where that element is among its competing phases.", "r²SCAN can give a metal moments that are too large, or that the real one lacks, and can choose the wrong order."], "structure": {"cell": {"a": 6.711, "c": 4.575}, "sites": [["Y", "4g", 0.1776, 0.6776, 0], ["Zr", "2b", 0, 0, 0.5], ["Co", "4h", 0.3845, 0.8845, 0.5]], "relaxed_in": "r²SCAN", "starting_structure": "a calculated one from the Alexandria database"}, "values": {"anisotropy_constant_MJ_per_m3": 0.27, "anisotropy_energy_meV_per_magnetic_atom": 0.086, "easy_axis": "c", "direction_is_clear_of_the_k_point_error": true, "orbital_moments_μB": {"spins along c": {"Zr": -0.02, "Co": 0.057}, "spins along a": {"Zr": -0.017, "Co": 0.056}}}, "ground_state": {"method": "r²SCAN", "program": "dft", "energy_above_hull_meV_per_atom": 155, "magnetic_order": "antiferromagnetic"}, "notes_on_the_results": {"notes": ["In the calculated order, spins are parallel out to 3.81 Å, and opposed in all of the Co–Co pairs at 4.57 Å and in all at 5.07 Å. The real crystal's pattern can be another.", "Spin–orbit coupling is added to the collinear state by second variation. In r²SCAN the spin moments within atomic spheres are Zr ±0.35, Co ±1.07 μB. The magnetic atoms are taken to be those of Co.", "The easy axis is c. Spins at right angles to it, along a, cost 0.086 meV per magnetic atom more, so K = 0.269 MJ/m³, to within about 0.023 from the k-points and how they are summed.", "In meV per magnetic atom, the energy along a less that along c is made of +0.075 from spin–orbit coupling in second variation with smearing, +0.015 from removing the smearing and −0.003 from the dipolar fields between the atoms (without a sample's shape). Half the change in each element's spin–orbit energy is Y −0.001, Zr +0.031, Co +0.040. That splits what two elements cause together equally between them, and would add up to the first part if second order were exact.", "Orbital moments are means over a site's atoms, projected on orthogonalised (Löwdin) atomic orbitals, in second variation, and positive where parallel to the atom's spin.", "The dipolar part is summed over the spin density of the run without spin–orbit coupling. It leaves out each atom's field on itself, taking an atom to be all the points that lie nearest to it. With touching spheres as the atoms, it would be −0.005 meV per magnetic atom, in place of −0.003.", "In its projected form, r²SCAN sees the spin density only along the direction that is being tested, so a tilt of the spins away from that direction has no exchange field. Symmetry lets the spins cant when they lie along some of these directions. The projected form leaves out the energy of that canting, which can exceed the whole anisotropy, and reverse its sign.", "The finest k-mesh has 864 points. The directions' energies are summed on it by tetrahedra, which have no smearing but converge more slowly with the k-mesh. The density, the spin and orbital moments and the elements' shares have a Gaussian smearing of 0.1 eV. The PAW data and the cutoff, of 561 eV, are the defaults of the DFT code.", "The remaining notes are on the crystal's structure and ground state.", "Another structure of this formula, one from Alexandria in space group Immm, lies 54 meV per atom below the crystal."]}, "run_times": {"this_property": ["r²SCAN single point (20 atoms, 108 k-points, spin-polarised): 43 s on 8 vCPUs (Intel Xeon).", "NumPy and SciPy, dipolar sum over the spin density: 14 s on 8 vCPUs (Intel Xeon).", "r²SCAN single point with force-theorem magnetic anisotropy, continued from the converged state (20 atoms, 108 k-points, 864-point k-mesh for the non-self-consistent bands, spin-polarised): 5.6 min on 8 vCPUs (Intel Xeon).", "Together these used 53 vCPU-minutes."]}}